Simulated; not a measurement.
{"formula": "AlN", "space_group": "P6_3mc", "property": "the optical frequencies, with the atoms that move in each", "method": {"name": "lattice dynamics at Γ, starting from the crystal as relaxed in HSE06+D3", "program": "our DFT code", "run_in": "HSE06+D3", "as_run": ["Our DFT code calculated the vibrations at Γ by perturbation theory in HSE06+D3, for the relaxed crystal."], "in_general": "The harmonic frequencies at the zone centre of the primitive cell are calculated in the ground state's own method and magnetic order, for a metal or an insulator. They leave out the longitudinal shift, anharmonicity and the rest of the zone, so they can't show that a crystal is stable. Against 15 or more crystals' measurements, r²SCAN's and HSE06's highest frequency was typically 2 or 3% off, more if soft. Our DFT code gives the force constants, or VASP the forces on displaced atoms, from which our own scripts take them. The scripts impose the crystal's symmetry and the acoustic sum rule, and find the modes."}, "notes": ["Our DFT code calculated the vibrations at Γ by perturbation theory in HSE06+D3, for the relaxed crystal."], "values": {"lowest_optical_vibration_at_Γ_in_cm⁻¹": 249, "highest_vibration_at_Γ_without_the_longitudinal_shift_in_cm⁻¹": 763}, "structure": {"cell": {"a": 3.083, "c": 4.923}, "sites": [["Al", "2b", "1/3", "2/3", 0], ["N", "2b", "1/3", "2/3", 0.3826]], "relaxed_in": "HSE06+D3", "starting_structure": "a measured one from the Crystallography Open Database"}, "notes_on_the_results": {"notes": ["Optical vibrations at Γ in cm⁻¹, each with the element that has the largest share of its kinetic energy: 249 (×2, 71% Al), 571 (100% Al), 640 (66% N), 692 (×2, 71% N), 702 (×2, 66% N), 763 (100% N). In a polar crystal these are the transverse frequencies.", "Each element's frequency in cm⁻¹, if one of its atoms moved in every primitive cell, all in step, with the other atoms held, as a root mean square over sites and directions: Al 441 and N 608. That leaves out the forces between an atom and its own copies, the nearest 3.1 Å away, so an atom that moved alone could be far faster. The root mean square of all the frequencies at Γ, with the three acoustic ones as zero, is 531 cm⁻¹."]}, "run_times": {"this_calculation": ["Our DFT code, HSE06+D3 DFPT Γ-point phonons with their ground state (4 atoms, 320 k-points): 88 s on 16 vCPUs (Intel Xeon)."]}}